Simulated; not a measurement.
{"formula": "Cu3ZnSi", "space_group": "R-3m", "property": "plasma frequency and Fermi velocity", "method": {"name": "r²SCAN", "program": "The DFT code and BoltzTraP2 26.3.1", "known_error": "In our tests on 28 metals, its plasma frequencies missed the measured ones by 13% in the median and were mostly too high, most of all in the magnets Fe and FeSn, at 1.7 and 2.6 times the measured."}, "notes": ["BoltzTraP2 interpolated the bands from 512 irreducible k-points. The sums over the Fermi surface are at 300 K, without spin–orbit coupling. The plasma frequency is Drude's, unscreened. All electrons are taken to have one mean free path λ, which isn't calculated. Correlations that make electrons heavier are left out."], "structure": {"cell": {"a": 5.065, "c": 17.951}, "sites": [["Cu", "18h", 0.1645, 0.8355, 0.4384], ["Zn", "6c", 0, 0, 0.1126], ["Si", "6c", 0, 0, 0.3314]], "relaxed_in": "r²SCAN", "starting_structure": "a calculated one from the Alexandria database"}, "values": {"plasma_frequency_eV": 4.65, "rms_fermi_velocity_1e5_m_per_s": 6.62, "resistivity_times_mean_free_path_1e-16_ohm_m2": 16.2, "lowest_plasma_frequency_eV": 4.37, "highest_plasma_frequency_eV": 4.79, "resistivity_times_mean_free_path_along_best_axis_1e-16_ohm_m2": 15.3, "resistivity_times_mean_free_path_along_worst_axis_1e-16_ohm_m2": 18.5}, "ground_state": {"method": "r²SCAN", "program": "dft", "energy_above_hull_meV_per_atom": 77, "magnetic_order": "none"}, "notes_on_the_results": {"notes": ["The plasma frequency is 4.79 eV in the ab plane and 4.37 along c, with a root mean square of 4.65. On their own k-mesh, these sums have 0.25 states per eV and atom at the Fermi level.", "The resistivity times λ is 15.3 × 10⁻¹⁶ Ω m² in the ab plane and 18.5 along c, with a harmonic mean of 16.2."]}, "run_times": {"this_property": ["r²SCAN single point with band energies (10 atoms, 432 k-points, bands at 72 k-points): 20 s on 4 vCPUs (AMD EPYC).", "r²SCAN single point with band energies, 4 runs (10 atoms, 432 k-points): from 9 s (bands at 198 k-points) to 17 s (bands at 320 k-points) on 16 vCPUs (AMD EPYC), summing to 52 s.", "BoltzTraP2, band interpolation and Boltzmann transport, 3 runs (10 atoms, 4 bands): from 9 s (72 irreducible k-points) to 10 s (512 irreducible k-points) on 4 vCPUs (AMD EPYC), summing to 29 s.", "Together these used 17 vCPU-minutes."]}}